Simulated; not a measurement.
{"formula": "SrLaMnTiO6", "space_group": "P1", "property": "relaxed structure and formation energy", "method": {"name": "r²SCAN+U (U = 1.7 eV on Mn and 1.4 eV on Ti)", "program": "dft", "known_error": "On oxides and halides with a U in our tests, it missed measured formation enthalpies by 0.03 eV per atom and volumes by 1% on average. Its competing phases and elements may have used any of our builds. Put on one zero, their energies agreed within 0.13 meV per atom in nine of ten, but about one magnetic run in fifty ended in another state."}, "notes": ["A learned potential took the relaxation's first steps, and DFT finished it. No distortion of lower symmetry was looked for, except any that an order of spins or orbitals brings, so the crystal may be unstable against one.", "The hull is built from a list of measured and predicted phases of these elements, in the same method. Most of those were relaxed by a learned potential and then loosely by DFT, which in a few left the potential's cell as it was.", "The energies of the metals with a U, and of O₂, F₂ and Cl₂, each have a shift that is fitted to measured formation enthalpies.", "A label such as Sr1 counts that element's sites, in the structure's order.", "The formation energy is relative to fcc Sr (ferromagnetic in r²SCAN, unlike the real metal; the moments lower that metal by about 8 meV per Sr atom), double hcp La, Mn's fitted energy, Ti's fitted energy and O₂'s fitted energy.", "Its gap is called direct or indirect in the zone of the magnetic cell, which is twice as large as the crystal's primitive cell and folds its bands.", "In our tests on oxides, the gap in r²SCAN with a U missed measured ones by 0.5 eV on average, and was about as often too wide as too narrow.", "r²SCAN+U can choose the wrong magnetic order, or give one to a crystal that really has none."], "caution": "Some of these results are doubtful; see the notes after them.", "values": {"formation_energy_eV_per_atom": -3.212, "energy_above_hull_meV_per_atom": 22, "band_gap_eV": 1.3, "gap_is_direct": false, "least_direct_gap_eV": 1.33, "density_g_per_cm3": 5.84, "volume_Å3_per_atom": 12.09, "magnetic_order": "antiferromagnetic", "kind_of_order_is_decided_in_this_method": true, "net_moment_μB_per_formula_unit": 0.0, "dimensions_of_bonding": 3, "is_polar": true, "nearest_neighbours_Å": {"Ti–O": 1.85, "Mn–O": 1.93, "La–O": 2.39, "Sr–O": 2.46}, "neighbours": {"Sr1 and Sr2": "12 O at 2.46 to 3.13 Å [distorted SrO₁₂ cuboctahedron]", "La1": "10 O (7 at 2.39 to 2.66 and 3 at 2.99 to 3.03 Å) [2 more O at 3.18 to 3.22 Å]", "La2": "12 O at 2.45 to 3.12 Å [distorted LaO₁₂ cuboctahedron]", "Mn1 and Mn2": "6 O at 1.93 to 2.19 Å [MnO₆ octahedron, uneven bonds]", "Ti1 and Ti2": "6 O at 1.85 to 2.06 Å [TiO₆ octahedron, uneven bonds, angles 83 to 95°]", "O1": "1 Ti at 1.89 Å, 1 Mn at 2.16 Å (Ti–O–Mn 170°), 2 La at 2.60 and 2.81 Å and 2 Sr at 2.61 and 2.91 Å", "O2": "1 Ti at 1.85 Å, 1 Mn at 2.16 Å (Ti–O–Mn 158°), 1 Sr at 2.46 Å and 2 La at 2.63 and 2.99 Å", "O3": "1 Ti at 1.89 Å, 1 Mn at 2.18 Å (Ti–O–Mn 167°), 2 La at 2.52 and 3.00 Å and 2 Sr at 2.68 and 2.76 Å", "O4": "1 Ti at 1.89 Å, 1 Mn at 2.19 Å, 1 La at 2.39 Å and 2 Sr at 2.70 and 2.92 Å", "O5 and O6": "1 Mn at 1.93 to 1.94 Å, 1 Ti at 1.96 to 1.98 Å (Mn–O–Ti 160 to 168°), 2 La (1 at 2.49 to 2.59 and 1 at 3.02 to 3.12 Å) and 2 Sr at 2.66 to 2.96 Å", "O7": "1 Mn at 1.93 Å, 1 Ti at 2.03 Å (Mn–O–Ti 163°), 2 Sr at 2.52 and 3.06 Å and 2 La at 2.66 and 2.87 Å", "O8": "1 Mn at 1.93 Å, 1 Ti at 2.05 Å (Mn–O–Ti 157°), 1 La at 2.46 Å and 2 Sr at 2.57 and 2.97 Å", "O9, O11 and O12": "1 Mn at 1.93 to 1.95 Å, 1 Ti at 1.97 to 2.03 Å (Mn–O–Ti 159 to 167°), 2 La (1 at 2.52 to 2.59 and 1 at 2.99 to 3.03 Å) and 2 Sr (1 at 2.55 to 2.61 and 1 at 3.00 to 3.13 Å)", "O10": "1 Mn at 1.93 Å, 1 Ti at 2.06 Å (Mn–O–Ti 159°), 1 La at 2.45 Å and 2 Sr at 2.71 and 2.85 Å"}, "shortest_distances_of_other_pairs_Å": {"La–Mn": 3.35, "Sr–Mn": 3.35, "La–Ti": 3.37, "Sr–Ti": 3.37, "Sr–La": 3.83, "Mn–Ti": 3.85}, "lowest_mixture_of_other_formulas": [{"formula": "SrTiO3", "space_group": "I4/mcm", "share_of_atoms": 0.5, "formation_energy_eV_per_atom": -3.459, "structure_is_from": "the Materials Project"}, {"formula": "LaMnO3", "space_group": "Pnma", "share_of_atoms": 0.5, "formation_energy_eV_per_atom": -3.01, "structure_is_from": "the Materials Project"}], "energy_above_that_mixture_meV_per_atom": 22}, "structure": {"cell": {"a": 5.51, "b": 5.565, "c": 9.524, "alpha": 74.13, "beta": 74.12, "gamma": 60.84}, "sites": [["Sr", "1a", 0, 0, 0], ["Sr", "1a", 0.48, 0.5223, 0.5074], ["La", "1a", 0.2245, 0.2864, 0.2574], ["La", "1a", 0.7437, 0.7652, 0.7489], ["Mn", "1a", 0.1121, 0.1421, 0.6286], ["Mn", "1a", 0.6139, 0.6399, 0.1277], ["Ti", "1a", 0.3683, 0.3757, 0.8817], ["Ti", "1a", 0.8541, 0.9074, 0.3762], ["O", "1a", 0.0079, 0.5422, 0.4854], ["O", "1a", 0.0327, 0.4214, 0.0088], ["O", "1a", 0.2063, 0.7344, 0.7673], ["O", "1a", 0.1993, 0.8706, 0.2539], ["O", "1a", 0.3062, 0.2161, 0.7406], ["O", "1a", 0.4576, 0.5111, 0.0215], ["O", "1a", 0.4634, 0.987, 0.4959], ["O", "1a", 0.5641, 0.9666, 0.9779], ["O", "1a", 0.6622, 0.3074, 0.2726], ["O", "1a", 0.7587, 0.3141, 0.7579], ["O", "1a", 0.7765, 0.7592, 0.2369], ["O", "1a", 0.923, 0.0478, 0.5225]], "relaxed_in": "r²SCAN+U (U = 1.7 eV on Mn and 1.4 eV on Ti)", "before_relaxation": {"source": "a calculated one from the Alexandria database", "space_group": "P1", "cell": {"a": 5.57, "b": 5.617, "c": 9.616, "alpha": 74.11, "beta": 74.07, "gamma": 60.77}, "sites": [["Sr", "1a", 0, 0, 0], ["Sr", "1a", 0.4821, 0.5198, 0.5088], ["La", "1a", 0.2279, 0.2875, 0.2583], ["La", "1a", 0.7426, 0.7703, 0.7477], ["Mn", "1a", 0.1127, 0.1427, 0.6291], ["Mn", "1a", 0.6165, 0.6387, 0.1281], ["Ti", "1a", 0.3663, 0.3774, 0.8831], ["Ti", "1a", 0.8584, 0.9054, 0.3762], ["O", "1a", 0.0158, 0.5388, 0.4828], ["O", "1a", 0.0383, 0.4131, 0.0121], ["O", "1a", 0.1992, 0.735, 0.7701], ["O", "1a", 0.2001, 0.8772, 0.2547], ["O", "1a", 0.3116, 0.2136, 0.7412], ["O", "1a", 0.4549, 0.5097, 0.024], ["O", "1a", 0.4668, 0.9802, 0.4967], ["O", "1a", 0.5728, 0.9629, 0.9747], ["O", "1a", 0.657, 0.3071, 0.2753], ["O", "1a", 0.7575, 0.3241, 0.7578], ["O", "1a", 0.7848, 0.7563, 0.2362], ["O", "1a", 0.9196, 0.0458, 0.525]]}}, "notes_on_the_results": {"notes": ["Through its 12 O, each Sr shares faces with 6 La, 4 Mn and 4 Ti, and corners with 12 Sr. Through its 10 O, La1 shares faces with 6 Sr, 2 Mn and 2 Ti, edges with 2 Mn and 2 Ti, and corners with 9 La. Through its 12 O, La2 shares faces with 6 Sr, 4 Mn and 4 Ti, and corners with 11 La. Through its 6 O, Mn1 shares faces with 4 Sr and 4 La, and corners with 6 Ti. Through its 6 O, Mn2 shares faces with 4 Sr and 2 La, edges with 2 La, and corners with 6 Ti. Through its 6 O, each Ti shares faces with 4 Sr and 3 La, an edge with 1 La, and corners with 6 Mn.", "Another structure of this formula, one from the Materials Project in space group P2/c, lies 12 meV per atom below the crystal. That structure has a formation energy of −3.225 eV per atom and 12.0 Å³ per atom, and is listed with 40 atoms in its primitive cell. On its own mesh of k-points, that structure's gap is zero in r²SCAN+U (a full calculation may find another magnetic order, and a gap that differs by about 1 eV).", "Occupations of the d shells' natural orbitals, out of 1 for each spin, with U = 1.7 eV on Mn and 1.4 eV on Ti: Mn1, majority 0.99 × 3, 0.97, 0.44 and minority 0.25, 0.15, 0.10, 0.08 × 2; Mn2, majority 0.99 × 3, 0.97, 0.44 and minority 0.25, 0.15, 0.10, 0.08, 0.07; Ti1, 0.31, 0.28, 0.19, 0.18, 0.17 in both spins; Ti2, 0.30, 0.28, 0.19, 0.18 × 2 in both spins.", "The electrons with a U may settle in several states, and this is the lowest that a search found in this cell."]}, "run_times": {"relaxation_and_ground_state": ["The learned potential PET-OMat, first guess at the structure, which DFT may not use (20 atoms): 12 s on 4 vCPUs (AMD EPYC).", "r²SCAN+U single point, 23 runs (spin-polarised): from 11 s (20 atoms, 32 k-points) to 2.3 min (40 atoms, 84 k-points) on 16 vCPUs (AMD EPYC), summing to 11 min.", "r²SCAN+U search for the lowest filling of the orbitals (20 atoms, 12 k-points, spin-polarised, light settings): 42 s on 4 vCPUs (AMD EPYC).", "r²SCAN+U search for the lowest filling of the orbitals (40 atoms, 8 k-points, spin-polarised, light settings): 23 s on 16 vCPUs (AMD EPYC).", "r²SCAN+U relaxation (20 atoms, 32 k-points, spin-polarised, 6 steps): 29 s on 16 vCPUs (AMD EPYC).", "r²SCAN+U single point with band energies, 3 runs (40 atoms, 84 k-points, spin-polarised): from 2.5 min (bands at 31 k-points) to 3.1 min (bands at 70 k-points) on 16 vCPUs (AMD EPYC), summing to 8.1 min.", "Together these used 5.3 vCPU-hours."]}}